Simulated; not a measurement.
{"material": "amorphous SiO₂/largely crystalline HfO₂ with an oxide layer of 75% Nb and 25% Sn", "family": "dipole layers between amorphous silica and largely crystalline hafnia", "design": {"dopant": "Nb", "codopant": "Sn", "share": 25}, "added_cations_1e14_per_cm2": {"Nb": 5.44, "Sn": 1.81}, "method": "Learned potentials made this structure. NEP89 quenched the two films, and PET-MAD relaxed them, and then, with every mass set to 25 u, melted the middle of the stack at 5000 K, held it at 3200 K for 4.5 ps, cooled it to 1400 K in 9 ps and then to 100 K, and relaxed it. r²SCAN at 500 eV (PAW, Γ point, dipole correction) then relaxed it for up to 12 steps, towards 0.12 eV/Å. Atoms tagged 0 stayed where the potentials put them, and those tagged 2 moved as one body. The undoped stacks' and crystalline oxides' values were calculated beforehand in the DFT code, with the same PAW files. A threshold shift is the vacuum step of a blank, which is the same stack with a layer of HfO₂, less this stack's.", "check_against_measurements": "This method missed its check: for six elements, differences between mean shifts were 0.32 V off, where 0.25 was allowed and predicting no change gives 0.44. That supports a large change's direction, and not its size. The other quantities are unchecked. No measured shift was compared for Nb. No measured shift was compared for Sn.", "limits": "There is no silicon channel, gate metal or fixed charge, and the layer was put at the interface by hand. The potentials have no explicit long-range electrostatics. PET-MAD's energies favour large dipoles more than r²SCAN's do, so it probably exaggerates differences between layers. The slab's free faces can set its gap. The melt's height is fixed by an assumed volume for each oxide, which the added thickness mostly repeats.", "note": "This is one small glass. Its step scatters from glass to glass by 0.6 to 1.2 V, depending on the layer, so only the mean of many is a prediction. A state's shares are as the DFT code divides it among the atoms, and another division would give other shares.", "zero_of_the_shifts": "The blank only adds HfO₂ to HfO₂, which should shift nothing, yet its vacuum step lies 0.26 ± 0.05 V from that of the stack with no layer, for an unknown cause. So the zero of these shifts is unsure by about that much, and those from the blank were mostly more negative than the measured ones. This layer's mean shift is negative from the blank and positive from the stack with no layer, so the calculation doesn't show which way it moves a threshold.", "threshold_shift_of_all_cells_V": {"mean": -0.261, "standard_error": 0.077, "cells": 123, "mean_from_the_stack_with_no_layer": 0.012}, "r2SCAN": {"vacuum_step_hafnia_less_silica_eV": -0.581, "slab_gap_eV": 2.025, "highest_filled_state_shares": {"O": 0.95, "Si": 0.0, "Hf": 0.05, "Nb": 0.0, "Sn": 0.0}, "lowest_empty_state_shares": {"O": 0.34, "Si": 0.01, "Hf": 0.03, "Nb": 0.57, "Sn": 0.06}, "threshold_shift_V": -0.564, "largest_force_left_eV_per_angstrom": 0.07, "dopants": {"Nb": {"effective_coordination_number": 4.47, "oxygen_bond_angstrom": 1.917, "share_of_its_oxygens_on_Si": 0.33, "share_of_its_oxygens_on_Hf": 0.56}, "Sn": {"effective_coordination_number": 4.81, "oxygen_bond_angstrom": 2.028, "share_of_its_oxygens_on_Si": 0.4, "share_of_its_oxygens_on_Hf": 0.6}}, "Si_O_Si_bridges": 39, "oxygens_on_one_Si": 18, "O_O_bonds": 0}, "structure_from_the_learned_potentials": {"cell_angstrom": [10.5, 10.5, 30.0], "elements": "O O O O O O O O O Si O O Si Si O Si Si Si O O O O O O O Si O O O O O Si O O O O O O O O O O Si Si Si O Si O O O Si O O O Si Si O O Si Si Si O Si O Si Si O O Si O Si Si O Hf O O Hf Hf Hf O O Hf Hf O O O O Hf O O O O Hf Hf Hf Hf Hf O O O O Hf Hf O O O Hf O Hf O O O Hf Hf O O Hf O O Hf O Hf O O O Hf Hf O O O O O O Hf O O O O O O O O O O O O Nb O Sn Nb O O O O O O O O O O Nb Nb Nb O O O O Sn Nb O O", "tags": "011011101101010001010010001001110010000111001101111111010001000001001111211122121221111211221111112221122222122211212222221212211111221222121111111111111111111111111111111", "positions_angstrom": [[2.528, 2.356, 8.04], [2.082, 10.152, 9.643], [7.676, 0.137, 10.254], [9.384, 2.866, 5.767], [1.214, 7.531, 14.526], [10.266, 5.682, 12.436], [4.978, 4.179, 17.018], [5.701, 1.542, 8.425], [6.502, 2.32, 10.868], [2.495, 8.571, 9.834], [9.777, 0.232, 6.037], [1.861, 8.069, 11.244], [1.121, 2.605, 8.814], [6.196, 0.643, 14.186], [4.651, 5.591, 5.497], [5.046, 5.304, 8.652], [5.757, 1.38, 6.812], [9.146, 9.958, 10.051], [10.267, 6.33, 7.853], [7.156, 1.778, 14.835], [6.161, 8.542, 8.155], [0.676, 4.146, 8.657], [4.597, 0.65, 14.653], [8.3, 8.687, 6.485], [2.06, 7.514, 8.638], [2.782, 2.344, 6.421], [2.52, 2.443, 18.444], [6.246, 7.569, 5.712], [6.214, 5.723, 7.62], [9.086, 8.564, 10.913], [10.17, 0.51, 10.76], [8.902, 5.057, 11.71], [2.756, 3.814, 5.733], [6.211, 10.37, 6.338], [8.512, 1.415, 12.418], [10.495, 1.789, 7.972], [9.468, 9.701, 8.491], [2.093, 6.323, 6.328], [4.251, 1.66, 6.199], [4.099, 8.825, 9.856], [1.554, 2.114, 10.311], [6.46, 8.344, 10.842], [6.706, 8.83, 6.658], [8.045, 3.649, 6.354], [2.635, 0.882, 10.577], [0.53, 6.092, 16.813], [3.29, 5.213, 6.316], [7.807, 6.287, 11.638], [6.208, 0.402, 12.597], [4.999, 6.537, 9.653], [5.336, 2.379, 9.748], [5.28, 3.96, 9.5], [5.324, 8.044, 16.041], [0.695, 1.67, 13.022], [1.117, 7.121, 7.367], [4.09, 3.855, 15.606], [1.428, 1.684, 5.772], [7.371, 4.934, 5.525], [9.78, 4.975, 8.619], [10.029, 1.676, 11.909], [6.162, 5.963, 6.014], [6.855, 2.518, 6.377], [9.676, 9.382, 6.921], [8.59, 4.231, 7.793], [10.389, 1.69, 6.341], [5.496, 8.078, 9.58], [3.717, 4.89, 7.846], [0.492, 8.458, 6.675], [7.784, 7.867, 11.644], [9.18, 5.096, 10.086], [7.228, 1.053, 11.511], [1.285, 7.416, 16.146], [3.472, 9.141, 24.503], [4.412, 6.376, 16.891], [10.474, 6.118, 20.792], [7.776, 8.27, 13.228], [1.723, 2.74, 24.072], [1.724, 7.989, 24.07], [7.106, 3.945, 14.536], [6.975, 6.7, 24.439], [0.221, 3.227, 17.13], [3.472, 5.325, 22.972], [5.224, 7.988, 24.071], [2.867, 2.89, 13.155], [1.365, 0.266, 18.53], [7.79, 3.607, 16.472], [6.173, 6.306, 18.239], [10.477, 0.075, 22.972], [1.293, 8.381, 19.294], [6.794, 5.923, 15.01], [10.471, 3.891, 24.496], [5.222, 9.455, 22.683], [1.673, 1.67, 20.34], [3.529, 3.964, 19.328], [5.248, 6.547, 20.213], [8.924, 1.603, 20.385], [1.545, 1.621, 16.855], [3.548, 0.039, 17.179], [10.474, 6.701, 24.439], [3.475, 1.451, 24.445], [1.724, 4.204, 22.681], [7.16, 9.556, 19.281], [3.135, 9.463, 19.117], [8.726, 9.459, 22.679], [1.726, 1.478, 22.491], [8.727, 6.73, 22.485], [8.723, 2.738, 24.065], [10.474, 9.142, 24.497], [6.857, 4.388, 18.264], [6.971, 3.889, 24.492], [5.22, 1.476, 22.485], [6.975, 1.449, 24.436], [8.583, 6.694, 20.367], [1.934, 6.693, 20.364], [5.223, 6.727, 22.487], [0.533, 4.075, 14.507], [5.222, 2.739, 24.066], [8.723, 4.208, 22.678], [8.729, 1.479, 22.483], [10.473, 5.324, 22.97], [1.726, 6.726, 22.487], [6.974, 0.073, 22.97], [10.468, 0.332, 20.836], [3.474, 3.892, 24.498], [1.781, 0.475, 15.145], [6.973, 5.324, 22.97], [3.474, 0.074, 22.976], [7.177, 0.287, 20.752], [10.462, 2.819, 19.971], [5.208, 9.149, 18.486], [3.518, 5.475, 20.93], [3.034, 2.961, 20.87], [1.726, 9.453, 22.679], [8.725, 7.991, 24.067], [3.018, 2.642, 15.757], [3.473, 6.699, 24.442], [10.474, 1.45, 24.442], [5.221, 4.206, 22.676], [3.65, 7.981, 20.38], [6.974, 9.14, 24.496], [2.757, 7.652, 16.771], [5.468, 3.973, 19.568], [8.318, 8.017, 16.212], [7.898, 2.613, 18.832], [0.353, 8.653, 16.761], [6.645, 0.405, 17.429], [10.384, 9.517, 18.31], [10.042, 0.757, 16.697], [8.289, 1.667, 17.024], [2.8, 1.182, 13.809], [5.183, 3.6, 14.436], [3.156, 0.172, 20.593], [1.562, 4.998, 19.127], [9.024, 8.355, 19.174], [3.706, 6.093, 18.701], [4.054, 1.6, 10.338], [8.843, 0.244, 18.744], [7.04, 5.488, 20.808], [10.091, 3.31, 11.596], [3.423, 5.329, 15.504], [7.136, 7.794, 14.991], [5.184, 9.912, 16.649], [0.06, 4.756, 18.079], [2.757, 0.298, 12.114], [8.814, 5.311, 18.707], [8.066, 4.189, 12.849], [6.562, 9.814, 15.039], [1.34, 6.89, 12.69], [1.103, 3.817, 12.914], [6.808, 7.96, 20.407], [2.344, 5.258, 12.47]]}, "structure_after_r2SCAN": {"cell_angstrom": [10.5, 10.5, 30.0], "elements": "O O O O O O O O O Si O O Si Si O Si Si Si O O O O O O O Si O O O O O Si O O O O O O O O O O Si Si Si O Si O O O Si O O O Si Si O O Si Si Si O Si O Si Si O O Si O Si Si O Hf O O Hf Hf Hf O O Hf Hf O O O O Hf O O O O Hf Hf Hf Hf Hf O O O O Hf Hf O O O Hf O Hf O O O Hf Hf O O Hf O O Hf O Hf O O O Hf Hf O O O O O O Hf O O O O O O O O O O O O Nb O Sn Nb O O O O O O O O O O Nb Nb Nb O O O O Sn Nb O O", "tags": "011011101101010001010010001001110010000111001101111111010001000001001111211122121221111211221111112221122222122211212222221212211111221222121111111111111111111111111111111", "positions_angstrom": [[2.528, 2.356, 8.04], [2.095, 10.206, 9.541], [7.686, 0.16, 10.206], [9.384, 2.866, 5.767], [0.868, 7.549, 14.34], [10.084, 5.749, 12.363], [4.658, 4.35, 16.707], [5.701, 1.542, 8.425], [6.553, 2.362, 10.816], [2.451, 8.62, 9.794], [9.777, 0.232, 6.037], [1.734, 8.197, 11.186], [1.121, 2.605, 8.814], [6.076, 0.731, 14.059], [4.651, 5.591, 5.497], [5.046, 5.304, 8.652], [5.757, 1.38, 6.812], [9.137, 9.944, 10.038], [10.267, 6.33, 7.853], [7.005, 1.917, 14.677], [6.161, 8.542, 8.155], [0.676, 4.146, 8.657], [4.485, 0.746, 14.534], [8.3, 8.687, 6.485], [2.06, 7.514, 8.638], [2.782, 2.344, 6.421], [2.177, 2.693, 18.104], [6.246, 7.569, 5.712], [6.214, 5.723, 7.62], [9.03, 8.536, 10.86], [10.19, 0.441, 10.759], [8.735, 5.181, 11.628], [2.756, 3.814, 5.733], [6.211, 10.37, 6.338], [8.496, 1.35, 12.408], [10.495, 1.789, 7.972], [9.468, 9.701, 8.491], [2.093, 6.323, 6.328], [4.251, 1.66, 6.199], [4.054, 8.831, 9.824], [1.567, 2.121, 10.3], [6.375, 8.462, 10.829], [6.706, 8.83, 6.658], [8.045, 3.649, 6.354], [2.656, 0.892, 10.528], [0.202, 6.189, 16.698], [3.29, 5.213, 6.316], [7.614, 6.356, 11.526], [6.124, 0.458, 12.482], [5.004, 6.548, 9.647], [5.348, 2.394, 9.738], [5.283, 3.972, 9.501], [5.008, 8.226, 15.718], [0.656, 1.653, 12.972], [1.117, 7.121, 7.367], [3.836, 3.996, 15.281], [1.428, 1.684, 5.772], [7.371, 4.934, 5.525], [9.78, 4.975, 8.619], [9.997, 1.631, 11.867], [6.162, 5.963, 6.014], [6.855, 2.518, 6.377], [9.676, 9.382, 6.921], [8.59, 4.231, 7.793], [10.389, 1.69, 6.341], [5.454, 8.101, 9.562], [3.717, 4.89, 7.846], [0.492, 8.458, 6.675], [7.692, 7.936, 11.598], [9.121, 5.146, 10.048], [7.225, 1.07, 11.459], [0.93, 7.47, 15.966], [3.136, 9.393, 24.136], [4.101, 6.544, 16.542], [10.141, 6.302, 20.399], [7.733, 8.329, 13.169], [1.387, 2.992, 23.706], [1.387, 8.241, 23.704], [6.848, 4.123, 14.293], [6.639, 6.952, 24.072], [-0.19, 3.373, 16.835], [3.136, 5.577, 22.606], [4.887, 8.24, 23.704], [2.78, 2.932, 12.855], [1.052, 0.479, 18.175], [7.506, 3.839, 16.188], [5.842, 6.488, 17.912], [10.14, 0.327, 22.605], [0.973, 8.602, 18.953], [6.436, 6.058, 14.749], [10.135, 4.143, 24.13], [4.886, 9.707, 22.316], [1.379, 1.923, 19.991], [3.289, 4.158, 19.001], [4.914, 6.884, 19.872], [8.599, 1.848, 20.036], [1.216, 1.838, 16.534], [3.308, 0.242, 16.968], [10.138, 6.953, 24.072], [3.138, 1.703, 24.078], [1.388, 4.456, 22.314], [6.886, 9.791, 18.954], [2.802, 9.682, 18.789], [8.389, 9.711, 22.312], [1.389, 1.73, 22.124], [8.39, 6.982, 22.118], [8.387, 2.99, 23.699], [10.138, 9.394, 24.13], [6.53, 4.569, 17.97], [6.634, 4.141, 24.125], [4.884, 1.728, 22.118], [6.638, 1.701, 24.069], [8.238, 6.908, 20.011], [1.617, 6.887, 19.999], [4.887, 6.979, 22.121], [0.532, 4.077, 14.268], [4.885, 2.991, 23.699], [8.386, 4.46, 22.311], [8.392, 1.731, 22.116], [10.136, 5.576, 22.604], [1.39, 6.978, 22.121], [6.637, 0.325, 22.603], [10.15, 0.629, 20.471], [3.137, 4.144, 24.132], [1.64, 0.523, 15.01], [6.636, 5.576, 22.604], [3.137, 0.326, 22.61], [6.885, 0.549, 20.392], [10.138, 3.137, 19.554], [4.923, 9.264, 18.214], [3.242, 5.707, 20.572], [2.731, 3.188, 20.544], [1.39, 9.705, 22.312], [8.388, 8.243, 23.7], [2.788, 2.753, 15.434], [3.137, 6.951, 24.076], [10.137, 1.702, 24.076], [4.884, 4.458, 22.31], [3.293, 8.215, 20.057], [6.638, 9.392, 24.129], [2.431, 7.772, 16.5], [5.209, 3.929, 19.214], [7.976, 8.012, 16.193], [7.632, 2.801, 18.466], [0.012, 8.777, 16.446], [6.35, 0.606, 17.181], [10.075, 9.712, 17.958], [9.74, 0.897, 16.318], [8.027, 1.872, 16.673], [2.64, 1.271, 13.682], [4.964, 3.661, 14.166], [2.816, 0.418, 20.242], [1.312, 5.16, 18.874], [8.726, 8.595, 18.885], [3.423, 6.276, 18.366], [4.076, 1.617, 10.331], [8.564, 0.472, 18.391], [6.658, 5.723, 20.435], [10.044, 3.217, 11.448], [3.178, 5.467, 15.107], [6.903, 7.91, 14.862], [4.918, 10.074, 16.421], [-0.281, 4.781, 17.996], [2.753, 0.283, 12.047], [8.469, 5.479, 18.439], [7.954, 4.205, 12.673], [6.484, 9.931, 14.917], [1.169, 6.935, 12.542], [1.054, 3.845, 12.651], [6.518, 8.213, 20.094], [2.179, 5.352, 12.119]]}, "run_times": ["melt and quench of 2 cells with the learned potential PET-MAD, 64 runs (171 atoms): 3,361 to 6,929 s each on 4 vCPUs (AMD EPYC, Intel Xeon).", "r²SCAN relaxation, 128 runs (171 atoms): 155 to 892 s each on 16 vCPUs (AMD EPYC, Intel Xeon).", "HSE06 single point, 4 runs (171 atoms): 633 to 824 s each on 16 vCPUs (AMD EPYC, Intel Xeon)."]}